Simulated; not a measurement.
{"formula": "Na3UNp2N6", "space_group": "C2/m", "property": "refractive index and optical absorption", "method": {"name": "r²SCAN by independent particles, moved to HSE06's gap, without excitons, local fields, phonons or spin–orbit coupling", "program": "dft", "known_error": "In our test on PbTe, whose gap spin–orbit coupling nearly closes, this method falsely made it a solar cell of 28% efficiency."}, "notes": ["Spin–orbit coupling, which is left out, splits a partly filled f shell, and may change the gap and this spectrum markedly.", "The onsets share the error of HSE06's gap. We have no test on such magnets, and in our tests on four magnetic dioxides of actinides HSE06 missed the measured gap by 0.3 eV on average.", "The remaining notes are on the crystal's structure and ground state.", "A partly filled 5f shell has several states in r²SCAN, and a calculation can end in one that is up to 0.1 eV per atom above the lowest, with another gap and another ranking of the magnetic orders. In our tests, r²SCAN's volumes for metals with moments on uranium, plutonium or americium ran from 6% too small to 15% too large. In our tests against measurement, r²SCAN bound U₂N₃ too strongly, by 0.12 to 0.15 eV per atom, though it had UN's formation energy right.", "The ground state's moments on neptunium are the spins alone, without the orbital moments that spin–orbit coupling brings. The real moments on neptunium, and their order, may be quite different, and in many such metals they vanish.", "r²SCAN puts the filled 5f levels of neptunium too high and the empty ones too low, so the real gap may be much wider than r²SCAN's.", "r²SCAN can choose the wrong magnetic order, or give one to a crystal that really has none."], "caution": "Some of these results are doubtful; see the notes after them.", "structure": {"cell": {"a": 6.124, "b": 10.427, "c": 5.998, "beta": 110.93}, "sites": [["Na", "2a", 0, 0, 0], ["Na", "4g", 0, 0.3347, 0], ["U", "2d", 0, 0.5, 0.5], ["Np", "4h", 0, 0.167, 0.5], ["N", "4i", 0.2351, 0, 0.6812], ["N", "8j", 0.2201, 0.3385, 0.6847]], "relaxed_in": "r²SCAN", "starting_structure": "a calculated one from the Alexandria database"}, "values": {"refractive_index_at_long_wavelengths": 3.39, "electronic_permittivity": 11.5, "refractive_index_at_589_nm": 2.25, "refractive_index_at_589_nm_by_polarisation": {"along b": 2.09, "at 35° from c": 2.25, "at 14° from a": 2.43}, "birefringence_at_long_wavelengths": 1.882, "birefringence_at_589_nm": 0.341, "abbe_number": null, "onset_of_direct_absorption_at_1_per_μm_eV": 0.79, "onset_above_band_gap_eV": 0.31, "onset_of_direct_absorption_at_10_per_μm_eV": 0.97, "direct_absorption_at_589_nm_per_μm": 12, "efficiency_of_an_ideal_solar_cell_0.5_μm_thick_by_direct_absorption_percent": 11.5}, "ground_state": {"method": "r²SCAN", "program": "dft", "energy_above_hull_meV_per_atom": 2, "magnetic_order": "ferromagnetic", "kind_of_order_is_decided_in_this_method": false}, "notes_on_the_results": {"notes": ["Spin–orbit coupling takes much of r²SCAN's gap, so this spectrum, which lacks it, may be far from the real one.", "Every transition is moved up by 0.47 eV, which makes the least direct gap 0.74 eV, as in HSE06. The band gap in HSE06 is 0.48 eV, and without phonons nothing is absorbed between the two.", "The transition across r²SCAN's least direct gap, at Γ, is forbidden or nearly so: its Kane energy 2|p|²/m is under 0.01 eV. No transition at that point up to 3.0 eV higher has a mean Kane energy of 1 eV.", "Some polarisation reaches 1 per μm at 0.77 eV, and at 1.09 eV all of them do, a spread of 0.32 eV. The first polarisation lies along b and the last perpendicular to the ab plane, 90° apart.", "Up to 8 eV, the mean ε₂, smoothed by 0.1 eV, has peaks of 14 at 1.2 eV and 7.5 at 4.4 eV.", "Light of 589 nm lies above the direct gap, so the index there is the real part of a complex one, which we haven't tested and which can change fast with the wavelength. The mean index rises by 0.2808 from 656 to 486 nm, for an Abbe number of 4.4, which doesn't count, since the crystal absorbs at or near those wavelengths.", "Sunlight (AM1.5G) offers 66.8 mA/cm² above the band gap of 0.48 eV, of which a film 500 nm thick on a mirror, with no reflection at its front, absorbs 55.7 by direct transitions. With only the radiative loss of a perfect absorber with that gap, a film's efficiency would be 11.5%. That is as uncertain as the absorption near the edge.", "The shift exceeds the gap that it corrects, so the strength of the absorption near the edge is uncertain. Where that absorption is strong, the index is uncertain too, even at long wavelengths. In a magnet one shift for all transitions is crude, and those within an ion's own shell, which colour many such crystals, are missing. With uranium and Np, spin–orbit coupling could lower the edge by anything from almost nothing to about 1.2 eV, and no value from this spectrum is corrected for that. If p, d or f levels of uranium and Np form a band edge, spin–orbit coupling mixes them, which can brighten a weak or forbidden transition, though not one that parity forbids, and can shrink the spread between polarisations. r²SCAN misplaces the f levels of uranium and Np, so the transitions from or to them are unreliable.", "The remaining notes are on the crystal's structure and ground state.", "The magnetic order is undecided, since the lowest states are too close to rank with confidence."]}, "run_times": {"this_property": ["HSE06 single point with band energies, 3 runs (12 atoms, 36 k-points, spin-polarised): from 2.3 min to 4.3 min (both of those: bands at 6 k-points) on 16 vCPUs (Intel Xeon), summing to 9.3 min.", "PBEsol+U single point, 2 runs (12 atoms, 20 k-points, spin-polarised): 10 to 17 s each on 4 vCPUs (AMD EPYC).", "PBEsol+U search for the lowest filling of the orbitals (12 atoms, 20 k-points, spin-polarised, light settings): 60 s on 4 vCPUs (AMD EPYC).", "r²SCAN single point with independent-particle optics (12 atoms, 576 k-points, 74 empty bands, k·p interpolation between the k-points, spin-polarised): 12 min on 32 vCPUs (Intel Xeon).", "r²SCAN single point with independent-particle optics (12 atoms, 576 k-points, 1 k-point for the optics, 51 empty bands, spin-polarised): 8.7 min on 16 vCPUs (AMD EPYC).", "Together these used 11 vCPU-hours."]}}